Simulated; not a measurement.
{"title": "HCOOH breaking the last Si–O back bond of (*O)Si(OH)₃, on amorphous SiO₂ with 4.1 OH per nm² (after 2 H₂O), at site 1", "sort": "cleavage of the last back bond", "process": "chemical etching, by neutral molecules or atoms in a vacuum, with no ions, light or solvent", "equation": "(*O)Si(OH)₃ + HCOOH(g) → *OH + Si(OCHO)(OH)₃(g)", "notation": "A star marks an atom that is bound to the rest of the solid, a dot a dangling bond, and (g) one molecule or atom in the gas.", "surface": "amorphous SiO₂ with 4.1 OH per nm². The surface had already been through (*O)₃Si(OH) + H₂O(g) → (*O)₂Si(OH)₂ + *OH. Then came (*O)₂Si(OH)₂ + H₂O(g) → (*O)Si(OH)₃ + *OH. Each earlier step gave the lowest such product that a search found, whatever its barrier. The values are those of this slab's site 1 alone, and a glass's other sites can differ widely, even with the same formula.", "molecules": ["HCOOH, formic acid"], "series": [{"series": "A molecule breaks one of a surface atom's bonds (the proton's relay: none; the surface: amorphous SiO₂ with 4.1 OH per nm²; the site: 1; the bond: to *O (a back bond); the atom's end groups: (OH)₃; the atom's bonds to the solid: 1; the earlier steps: 2 × H₂O)", "what_changes": "the etchant", "here": "HCOOH"}, {"series": "A molecule breaks one of a surface atom's bonds (the etchant: HCOOH; the proton's relay: none; the atom's end groups: (OH)₃; the atom's bonds to the solid: 1; the earlier steps: 2 × H₂O; the kind of bond: one to the solid)", "what_changes": "the surface and its site", "here": "amorphous SiO₂ with 4.1 OH per nm²; site 1; (*O)Si(OH)₃; bond to *O (a back bond)"}, {"series": "A molecule breaks one of a surface atom's bonds (the etchant: HCOOH; the proton's relay: none; the surface: amorphous SiO₂ with 4.1 OH per nm²; the site: 1; the atom's end groups at first: (OH); the kind of bond: one to the solid; the earlier steps' gas: H₂O)", "what_changes": "the number of earlier steps on that atom", "here": "2, (*O)Si(OH)₃, bond to *O (a back bond)"}], "method": {"slab": "The slab was cut from a glass that the learned potential PET-MAD-S 1.6 quenched from the melt, and that r²SCAN+rVV10 relaxed to zero stress. Its lower part is held, and the cut bonds there are capped with H or OH. That potential chose which silanols to condense, and annealed the top, and r²SCAN+rVV10 then chose among several forms. For this record DFT relaxed all but the 34 held atoms of the slab's 107 (Si₂₉H₁₆O₆₂), in a periodic cell of 12.05 by 12.04 Å at 91° (1.45 nm²) that is 27.5 Å high. The cell's sides and the held atoms' places were set beforehand, with our DFT code, another plane-wave PAW code.", "dft": "Plane-wave PAW DFT in VASP 6.6.1, with a cutoff of 500 eV, the Γ point alone, Gaussian smearing of 0.01 eV and a dipole correction. Each gas is one molecule in a box, at the same cutoff. The PAW datasets are VASP's C_GW_new, H_GW, O_GW_new and Si, whose projectors are applied in real space on slabs. Structures were converged on r²SCAN+rVV10's own forces, to 0.03 eV/Å unless a doubt says otherwise, by our optimiser, in which a learned potential only chooses the next point. Each energy is then a single point from a fresh start, with its total moment held at a whole number. Where a closed shell on a slab had orbitals that polarise easily, or a narrow gap, a start with opposed moments was tried too, and a triplet if that won, if the gap was narrow or, in r²SCAN+rVV10, if one atom had filled and empty levels close together. A molecule with a small gap was tried at other total moments. Other methods began from r²SCAN+rVV10's moments, and on a slab kept an open shell's total. The lowest state is given, and that search can miss a lower one. The values in HSE06-D3(BJ), rev-vdW-DF2 and RPBE are such single points on r²SCAN+rVV10's structures, and not those methods' own minima or saddles. RPBE has no dispersion term, so can put a state that dispersion binds, as it does a large adsorbed molecule, far too high. Short launches in RPBE start each run, seed its spins, and print the charges of r²SCAN+rVV10's orbitals, which they then hold still. Their energies and forces, of which VASP can warn, aren't used. HSE06's exact exchange is on VASP's coarser grid (PRECFOCK = Fast), which by an estimate puts about 1% of such cases off by 0.02 to 0.05 eV, or over 10% of a small value.", "search": "Paths were searched with the potential PET-MAD (PET-MAD-S 1.6, learned from r²SCAN without spin), with D3(BJ) added. From 1 choice of reacting atoms it relaxed 179 poses with the bonds half made, tried to climb from 31 of them to saddles, and drove the bonds from 16 other starts, and found 31 paths, repeats included. 7 of the lowest paths were then tried in DFT. The record gives one that runs downhill from the gas if there is one, and otherwise the lowest, preferring those without side reactions. Each saddle has a negative curvature in DFT, and was followed down on both sides. A lower path, or another reaction altogether, may exist. Any barrier between the gas and the path's start wasn't searched for in DFT. Beside those counts, a second search from 40 new starts, with another learned potential, offered DFT two further paths. The path that is given came from it. The lowest product was also sought by a second search, from new starts. DFT also relaxed 3 adsorbed forms that an earlier search had met on this surface, for this step or another. That didn't give this record's adsorbed state.", "clusters": "A value “on a cluster” is the slab's in HSE06-D3(BJ), plus the named method's less HSE06-D3(BJ)'s on CH8O6Si2, which is cut from each structure around the reacting atoms, with H on its 3 cut bonds. A gas is its own cluster. Those runs are PySCF's, all-electron and scalar-relativistic (X2C), with density fitting and no counterpoise correction. The functionals are in x2c-TZVPPall with added diffuse functions, and the VV10 and rVV10 terms are evaluated on densities that were converged without them. CCSD(T) is on restricted Hartree–Fock orbitals in x2c-TZVPPall, with a frozen core, and without the empty natural orbitals that MP2 and HSE06 hardly fill. MP2 adds those orbitals and the step to x2c-QZVPPall with diffuse functions, without extrapolating. Whatever the cluster leaves out, such as most of a molecule's binding by dispersion, stays the hybrid's. As a test of the cut, the change from r²SCAN+rVV10 to HSE06-D3(BJ) in the barrier differs by 0.05 eV between cluster and slab, or 3% of that value. In six steps of deposition, ωB97M-V's values on a cluster lay a mean 0.07 eV (6%) from its values on the whole slab in our DFT code, mostly binding more, and 0.19 eV (25%) for one adsorption.", "zero_point_terms": "They are harmonic, from the vibrations of 14 atoms at and around the reacting bonds, with all the others held. DFT's are from central differences of 0.03 Å, which soften the turning of an X–H, so that a free H₂'s or HF's reads up to about 200i cm⁻¹. "}, "known_errors": ["Where 17 saddles from the same search were set against experiments, mostly for small molecules on silicon and metals, r²SCAN+rVV10's energy from the gas was off by 0.38 eV on average (70% of their mean size), and too low in 16. Against seven measured activation energies of eliminations from silanes, halodisilanes and germanes in the gas, r²SCAN+rVV10 with zero-point terms was off by 0.18 eV on average (8%), and missed our mark on the changes between like reactions (0.28 eV off, or about 100% of their mean size). On those molecules ωB97M-V (7%) and CCSD(T) (5%) met our marks. The highest step of one atom's removal didn't predict the measured activation energies of eight whole etches of Si and SiO₂, and missed our mark. Three of those, all by halogens or their atoms, had a stage for which no path to a stable product was found, and the other five were off by 0.8 eV on average (about 80%). These checks, and any counts of repeated searches, are from calculations in our DFT code, another code. The quickest 26 of 28 steps that were searched afresh in both codes had the same sort of outcome, though in one a search found only a part of the path. Their r²SCAN+rVV10 barriers and other energies differed by a mean 0.018 eV (under 2%), and by at most 0.05 eV but for two reaction energies (0.13 and 0.28 eV), whose searches probably found different products. The other 2 weren't compared.", "In a random 44 steps with a whole barrier, a harder search from another seed moved that by a mean 0.04 eV (3%), and lowered no highest saddle by over 0.05 eV, but in two it found only a barrier 0.3 or 0.5 eV (5 or 48%) higher. Of eight with a partial or stray path, it lowered one by 1.05 eV (75% of those barriers' mean). Of 11 with no barrier, it gave a saddle in one. ", "Energies are electronic ones, extrapolated to no smearing, with no zero-point, thermal or entropy terms and no spin–orbit coupling. They hold for this slab and coverage, and the slab's size wasn't varied for this case.", "A surface that earlier steps prepared may not be in its lowest form. "], "doubts": ["This is one patch of 1.5 nm² of one glass, whose sites differ from each other and from other patches'. It has strained small rings, and hollows about 5 Å deep.", "Some of these results are doubtful; see the notes after them."], "reacting_bonds": {"mechanism_searched": "The reacting Si atom gains OCHO, and the O atom from which it parts gains H.", "site_and_mechanism": "directly", "bonds_to_form": ["Si74–O110", "O63–H111"], "bonds_to_break": ["O108–H111", "Si74–O63"]}, "outcome": "One saddle was found on the path. The step's largest rise is from the adsorbed complex to the products apart.", "values": [{"quantity": "barrier", "definition": "The energy of the saddle less that of the adsorbed complex. The path itself starts 0.41 eV above the latter, and no barrier between those two was calculated.", "eV": {"r²SCAN+rVV10": 1.64, "CCSD(T) on a cluster": 1.91, "HSE06-D3(BJ)": 1.82, "rev-vdW-DF2": 1.73, "RPBE": 2.33, "ωB97M-V on a cluster": 1.84}, "agreement": "The slab's 3 methods with dispersion span 0.18 eV, or 11% of r²SCAN+rVV10's value.", "zero_point_term_to_add_eV": {"r²SCAN+rVV10": -0.05}}, {"quantity": "saddle's energy from the gas", "definition": "The energy of the saddle less that of the reactants apart. It's negative where the saddle lies below the gas's level.", "eV": {"r²SCAN+rVV10": 0.78, "CCSD(T) on a cluster": 1.06, "HSE06-D3(BJ)": 0.97, "rev-vdW-DF2": 0.88, "RPBE": 1.96, "ωB97M-V on a cluster": 1.0}, "agreement": "The slab's 3 methods with dispersion agree on the sign, and span 0.19 eV, or 24% of r²SCAN+rVV10's value. RPBE, without dispersion, has the same sign as r²SCAN+rVV10.", "zero_point_term_to_add_eV": {"r²SCAN+rVV10": 0.03}}, {"quantity": "reverse barrier", "definition": "The energy of the saddle less that of the path's end.", "eV": {"r²SCAN+rVV10": 1.13, "CCSD(T) on a cluster": 1.4, "HSE06-D3(BJ)": 1.3, "rev-vdW-DF2": 1.24, "RPBE": 2.19, "ωB97M-V on a cluster": 1.35}, "agreement": "The slab's 3 methods with dispersion span 0.17 eV, or 15% of r²SCAN+rVV10's value.", "zero_point_term_to_add_eV": {"r²SCAN+rVV10": -0.02}}, {"quantity": "largest rise", "definition": "Each method's own largest rise from one state to a later one, between the reactants and the products, among the states that it calculated. In r²SCAN+rVV10 it's from the adsorbed complex to the products apart.", "eV": {"r²SCAN+rVV10": 1.75, "CCSD(T) on a cluster": 1.91, "HSE06-D3(BJ)": 1.82, "rev-vdW-DF2": 1.73, "RPBE": 2.33, "ωB97M-V on a cluster": 1.84}, "agreement": "The slab's 3 methods with dispersion span 0.09 eV, or 5% of r²SCAN+rVV10's value.", "zero_point_term_to_add_eV": {"r²SCAN+rVV10": -0.11}}, {"quantity": "adsorption energy", "definition": "The energy of the adsorbed complex less that of the reactants apart. It's negative where the gas binds, before it reacts. Only places near the reacting sites were searched.", "eV": {"r²SCAN+rVV10": -0.86, "CCSD(T) on a cluster": -0.85, "HSE06-D3(BJ)": -0.85, "rev-vdW-DF2": -0.86, "RPBE": -0.38, "ωB97M-V on a cluster": -0.84}, "agreement": "The slab's 3 methods with dispersion agree on the sign, and span 0.01 eV, or 1% of r²SCAN+rVV10's value. RPBE, without dispersion, has the same sign as r²SCAN+rVV10.", "zero_point_term_to_add_eV": {"r²SCAN+rVV10": 0.08}}, {"quantity": "reaction energy", "definition": "The energy of the products apart less that of the reactants apart. It's negative where the step releases energy. The surface after was relaxed from this path's end, and may not be in its lowest form.", "eV": {"r²SCAN+rVV10": 0.89, "CCSD(T) on a cluster": 0.94, "HSE06-D3(BJ)": 0.93, "rev-vdW-DF2": 0.77, "RPBE": -0.08, "ωB97M-V on a cluster": 0.92}, "agreement": "The slab's 3 methods with dispersion agree on the sign, and span 0.16 eV, or 18% of r²SCAN+rVV10's value. RPBE, without dispersion, has the opposite sign to r²SCAN+rVV10.", "zero_point_term_to_add_eV": {"r²SCAN+rVV10": -0.03}}, {"quantity": "reaction energy before anything leaves", "definition": "The energy of the path's end less that of the reactants apart.", "eV": {"r²SCAN+rVV10": -0.35, "CCSD(T) on a cluster": -0.34, "HSE06-D3(BJ)": -0.33, "rev-vdW-DF2": -0.36, "RPBE": -0.23, "ωB97M-V on a cluster": -0.35}, "agreement": "The slab's 3 methods with dispersion agree on the sign, and span 0.03 eV, or 9% of r²SCAN+rVV10's value. RPBE, without dispersion, has the same sign as r²SCAN+rVV10.", "zero_point_term_to_add_eV": {"r²SCAN+rVV10": 0.05}}, {"quantity": "desorption energy of what leaves", "definition": "The energy of the products apart less that of the path's end. It includes the surface's relaxation afterwards, and no barrier to it was searched for.", "eV": {"r²SCAN+rVV10": 1.24, "CCSD(T) on a cluster": 1.27, "HSE06-D3(BJ)": 1.26, "rev-vdW-DF2": 1.14, "RPBE": 0.14, "ωB97M-V on a cluster": 1.28}, "agreement": "The slab's 3 methods with dispersion agree on the sign, and span 0.12 eV, or 10% of r²SCAN+rVV10's value. RPBE, without dispersion, has the same sign as r²SCAN+rVV10.", "zero_point_term_to_add_eV": {"r²SCAN+rVV10": -0.08}}], "rate_constants": {"about": "log₁₀ of rates in s⁻¹ over one saddle at one site, by harmonic transition-state theory. Each takes its method's energies, and r²SCAN+rVV10's quantum vibrations of the atoms that the zero-point terms cover, with those under 50 cm⁻¹ raised to that. The spread is that of the methods with dispersion. It isn't the whole error, since tunnelling, other paths, anharmonic motion and the other atoms' entropy are left out. None is given where a barrier is too low for the theory, or from a molecule that the method binds by under 3kT. They haven't been checked against measurements, and aren't rates of growth or etching.", "tables": [{"of": "From the gas over the saddle. It's for a free site and an ideal gas at 1 Torr, and holds while adsorbed molecules mostly desorb again. None is given where they would mostly fill the site. The products lie above this saddle, so the whole step can be far slower.", "rates": [{"celsius": 250, "log10_per_second": {"r²SCAN+rVV10": -8.3, "CCSD(T) on a cluster": -11.0, "HSE06-D3(BJ)": -10.1, "rev-vdW-DF2": -9.3, "RPBE": -19.7, "ωB97M-V on a cluster": -10.4}, "spread_in_decades": 2.7}, {"celsius": 600, "log10_per_second": {"r²SCAN+rVV10": -5.1, "CCSD(T) on a cluster": -6.7, "HSE06-D3(BJ)": -6.2, "rev-vdW-DF2": -5.7, "RPBE": -11.9, "ωB97M-V on a cluster": -6.4}, "spread_in_decades": 1.6}]}, {"of": "From the adsorbed complex over the saddle. The molecule can desorb instead, so this doesn't rank gases by how readily they react. The products lie above this saddle, so the whole step can be far slower.", "rates": [{"celsius": 25, "log10_per_second": {"r²SCAN+rVV10": -15.1, "CCSD(T) on a cluster": -19.7, "HSE06-D3(BJ)": -18.2, "rev-vdW-DF2": -16.7, "RPBE": -26.9, "ωB97M-V on a cluster": -18.5}, "spread_in_decades": 4.6}, {"celsius": 250, "log10_per_second": {"r²SCAN+rVV10": -3.7, "CCSD(T) on a cluster": -6.3, "HSE06-D3(BJ)": -5.4, "rev-vdW-DF2": -4.6, "RPBE": -10.4, "ωB97M-V on a cluster": -5.6}, "spread_in_decades": 2.6}, {"celsius": 600, "log10_per_second": {"r²SCAN+rVV10": 2.4, "CCSD(T) on a cluster": 0.9, "HSE06-D3(BJ)": 1.4, "rev-vdW-DF2": 1.9, "RPBE": -1.6, "ωB97M-V on a cluster": 1.3}, "spread_in_decades": 1.5}]}, {"of": "Backwards from the path's end over the saddle. The molecule can desorb instead, so this doesn't rank gases by how readily they react.", "rates": [{"celsius": 25, "log10_per_second": {"r²SCAN+rVV10": -7.5, "CCSD(T) on a cluster": -12.1, "HSE06-D3(BJ)": -10.4, "rev-vdW-DF2": -9.5, "RPBE": null, "ωB97M-V on a cluster": -11.3}, "spread_in_decades": 4.6}, {"celsius": 250, "log10_per_second": {"r²SCAN+rVV10": 0.4, "CCSD(T) on a cluster": -2.2, "HSE06-D3(BJ)": -1.3, "rev-vdW-DF2": -0.7, "RPBE": null, "ωB97M-V on a cluster": -1.8}, "spread_in_decades": 2.6}, {"celsius": 600, "log10_per_second": {"r²SCAN+rVV10": 4.5, "CCSD(T) on a cluster": 3.0, "HSE06-D3(BJ)": 3.5, "rev-vdW-DF2": 3.9, "RPBE": null, "ωB97M-V on a cluster": 3.2}, "spread_in_decades": 1.5}]}]}, "notes": ["Where two minima follow each other on the path, the saddle between them wasn't located. They can differ in conformation or in bonding.", "Si74–O63 parted between intermediate 1 and the path's end, along a rough scan that rose by 0.01 eV at most and stayed below the highest saddle.", "A separate search over sites and conformers found no product of this equation alone that lies more than 0.05 eV below this path's."], "states": {"about": "All of these are r²SCAN+rVV10's, unless a key names another method. An atom's number is its place in the cell, and a bonded neighbour is any atom within about 1.3 times the sum of the covalent radii, which at a saddle can be a mere contact. Energies count from the surface before the step, with any arriving gas far away. An imaginary wavenumber is from DFT's curvature along a direction that the optimiser's model gave, so its size is roughly a lower limit. Stiff vibrations are the harmonic ones above 1300 cm⁻¹, of the atoms around the reacting bonds alone. A slab's gap and edges are those of the whole thin slab at its k-points, surface states and underside included, so they aren't the material's own. Where a molecule has no bound empty level, its LUMO is a state of its box. The dipole is the whole cell's, and is positive where its positive end is on top. Bader's charges are from VASP's smooth valence density, in basins that critic2 found, and in tests lay up to 0.23 e from those of our DFT code (about 6% of Si's, and 10% of H's). ", "in_order": [{"state": "the surface before the step", "is": "a minimum", "lengths_Å": {"Si74–O63": 1.62}, "stiff_vibrations_per_cm": [3631, 3686, 3834], "bonded_neighbours_Å": {"O63": "Si48 1.60, Si74 1.62", "Si74": "O98 1.60, O63 1.62, O102 1.63, O105 1.64"}, "bader_charges_e": {"O63": -1.63, "Si74": 3.23}, "gap_eV": {"r²SCAN+rVV10": 6.35, "HSE06-D3(BJ)": 7.49}, "band_edges_from_the_vacuum_eV": {"r²SCAN+rVV10": {"highest_filled": -8.23, "lowest_empty": -1.87}, "HSE06-D3(BJ)": {"highest_filled": -9.18, "lowest_empty": -1.69}}, "dipole_e_Å": -0.47, "angles_deg": {"Si74–O63–Si48": 146}}, {"state": "the arriving gas", "is": "a molecule of CH₂O₂", "lengths_Å": {"O108–H111": 0.97}, "stiff_vibrations_per_cm": [1392, 1813, 3029, 3675], "bonded_neighbours_Å": {"O108": "H111 0.97, C109 1.34", "O110": "C109 1.20", "H111": "O108 0.97"}, "bader_charges_e": {"O108": -1.19, "O110": -1.2, "H111": 0.64}, "homo_lumo_gap_eV": {"r²SCAN+rVV10": 6.05, "HSE06-D3(BJ)": 7.46}}, {"state": "the adsorbed complex", "is": "a minimum off the path, the lowest that was found with the gas whole, which may lie at another site", "energy_eV": -0.86, "lengths_Å": {"O108–H111": 1.01, "H111–O92": 1.63, "O110–H101": 1.65}, "stiff_vibrations_per_cm": [1377, 1436, 1748, 2988, 3051, 3567, 3622, 3655], "bonded_neighbours_Å": {"O92": "H93 0.97, Si71 1.66", "H101": "O100 0.98", "O108": "H111 1.01, C109 1.32", "O110": "C109 1.21", "H111": "O108 1.01"}, "bader_charges_e": {"O92": -1.46, "H101": 0.7, "O108": -1.26, "O110": -1.22, "H111": 0.7, "sum over the atoms from the gas": 0.0}, "gap_eV": {"r²SCAN+rVV10": 6.01, "HSE06-D3(BJ)": 7.43}, "dipole_e_Å": -0.34}, {"state": "the path's start", "is": "a minimum", "energy_eV": -0.46, "lengths_Å": {"Si74–O110": 3.56, "O63–H111": 3.03, "O108–H111": 1.0, "Si74–O63": 1.63}}, {"state": "the saddle", "is": "a saddle", "energy_eV": 0.78, "lengths_Å": {"Si74–O110": 1.87, "O63–H111": 1.24, "O108–H111": 1.16, "Si74–O63": 1.8}, "angles_deg": {"O63–Si74–O110": 84, "O108–H111–O63": 162, "Si74–O63–H111": 113}, "stiff_vibrations_per_cm": [1377, 1400, 1687, 1824, 3126, 3666, 3783, 3871], "bonded_neighbours_Å": {"O63": "H111 1.24, Si48 1.63, Si74 1.80", "Si74": "O105 1.64, O102 1.67, O98 1.67, O63 1.80, O110 1.87", "O108": "H111 1.16, C109 1.26", "O110": "C109 1.26, Si74 1.87", "H111": "O108 1.16, O63 1.24"}, "bader_charges_e": {"O63": -1.55, "Si74": 3.23, "O108": -1.23, "O110": -1.34, "H111": 0.67}, "gap_eV": {"r²SCAN+rVV10": 5.07, "HSE06-D3(BJ)": 6.47}, "dipole_e_Å": -0.05}, {"state": "intermediate 1", "is": "a minimum", "energy_eV": 0.71, "lengths_Å": {"Si74–O110": 1.73, "O63–H111": 1.04, "O108–H111": 1.46, "Si74–O63": 2.0}}, {"state": "the path's end", "is": "a minimum", "energy_eV": -0.35, "lengths_Å": {"Si74–O110": 1.7, "O63–H111": 0.98, "O108–H111": 2.79, "Si74–O63": 4.04}, "stiff_vibrations_per_cm": [1387, 1718, 3057, 3489, 3556, 3640, 3702], "bonded_neighbours_Å": {"O63": "H111 0.98, Si48 1.62", "Si74": "O105 1.60, O102 1.61, O98 1.63, O110 1.70", "O108": "C109 1.22", "O110": "C109 1.31, Si74 1.70", "H111": "O63 0.98"}, "bader_charges_e": {"O63": -1.51, "Si74": 3.22, "O108": -1.23, "O110": -1.37, "H111": 0.71}, "gap_eV": {"r²SCAN+rVV10": 6.06, "HSE06-D3(BJ)": 7.4}, "dipole_e_Å": -0.27}, {"state": "the surface after the step", "is": "a minimum", "lengths_Å": {"O63–H111": 0.98}, "stiff_vibrations_per_cm": [3541], "bonded_neighbours_Å": {"O63": "H111 0.98, Si48 1.62", "H111": "O63 0.98"}, "bader_charges_e": {"O63": -1.48, "H111": 0.69}, "gap_eV": {"r²SCAN+rVV10": 6.45, "HSE06-D3(BJ)": 7.55}, "band_edges_from_the_vacuum_eV": {"r²SCAN+rVV10": {"highest_filled": -7.99, "lowest_empty": -1.53}, "HSE06-D3(BJ)": {"highest_filled": -8.96, "lowest_empty": -1.41}}, "dipole_e_Å": -0.18}, {"state": "the leaving gas", "is": "a molecule of SiCH₄O₅", "lengths_Å": {"Si74–O110": 1.69}, "stiff_vibrations_per_cm": [1399, 1739, 3031, 3610, 3870, 3871], "bonded_neighbours_Å": {"Si74": "O102 1.61, O98 1.61, O105 1.62, O110 1.69", "O108": "C109 1.21", "O110": "C109 1.33, Si74 1.69"}, "bader_charges_e": {"Si74": 3.23, "O108": -1.2, "O110": -1.39}, "homo_lumo_gap_eV": {"r²SCAN+rVV10": 5.96, "HSE06-D3(BJ)": 7.37}}]}, "structures": {"about": "Positions in Å of the reacting groups and the atoms that hold them, with the vacuum along +z. The minima and saddles are r²SCAN+rVV10's. The slab is periodic in its plane, so two bonded atoms may be printed a cell apart.", "the path's start": "Si48 7.52 2.56 11.98; O63 6.82 3.29 13.22; Si74 5.37 3.81 13.77; O98 5.59 4.75 15.05; H99 5.80 4.32 15.91; O102 4.61 2.39 14.11; H104 3.65 2.34 14.04; O105 4.51 4.55 12.65; H107 4.60 5.49 12.41; O108 8.17 2.56 16.42; C109 7.07 2.37 17.14; O110 6.12 3.12 17.19; H111 8.12 3.45 15.96; H112 7.12 1.42 17.70", "the saddle": "Si48 7.55 2.54 11.96; O63 6.97 3.17 13.34; Si74 5.39 3.93 13.77; O98 4.19 4.90 14.40; H99 4.13 4.93 15.36; O102 4.63 2.46 13.55; H104 3.67 2.48 13.61; O105 5.59 4.83 12.41; H107 4.92 5.51 12.26; O108 8.02 2.79 15.44; C109 7.06 3.33 16.06; O110 6.01 3.80 15.52; H111 7.66 2.89 14.34; H112 7.12 3.38 17.15", "the path's end": "Si48 7.49 2.56 11.99; O63 6.72 3.26 13.23; Si74 3.35 3.70 15.41; O98 2.30 4.92 15.68; H99 2.53 5.75 15.23; O102 2.61 2.28 15.58; H104 1.81 2.02 15.11; O105 4.15 4.04 14.06; H107 4.99 3.63 13.81; O108 5.74 2.23 15.84; C109 5.46 2.98 16.75; O110 4.39 3.75 16.75; H111 7.29 3.59 13.95; H112 6.07 3.10 17.65"}, "notes_on_the_results": {"doubts": ["The path's start lies 0.41 eV above the adsorbed complex. No path up to it was converged, so a higher saddle may lie there."]}, "run_times": ["search for the lowest product with the learned potential PET-MAD and D3(BJ), 3 runs (104 to 112 atoms): 563 to 949 s each on 16 vCPUs (AMD EPYC).", "relaxations with the learned potential PET-MAD and D3(BJ) (107 atoms): 1,003 s on 8 vCPUs (Intel Xeon).", "search for the step's paths with the learned potential PET-MAD and D3(BJ) (112 atoms): 4,078 s on 16 vCPUs (Intel Xeon).", "starts for a second search with the learned potential PET-MAD and D3(BJ) (112 atoms): 574 s on 8 vCPUs (Intel Xeon).", "searches for saddles and their ends with a learned potential, and not DFT (112 atoms): 257 s on one shared H100.", "single points on a second search's paths with the learned potential PET-MAD and D3(BJ) (112 atoms): 397 s on 4 vCPUs (AMD EPYC).", "first guesses at the step's saddles with the learned potential PET-MAD and D3(BJ) (112 atoms): 308 s on 16 vCPUs (Intel Xeon).", "relaxations with a learned potential, and not DFT (101 atoms): 48 s on one shared H100.", "checks of the proposed structures with the learned potential PET-MAD and D3(BJ) (112 atoms): 140 s on 8 vCPUs (AMD EPYC).", "single points of a molecule or a capped cluster in HSE06-D3(BJ), ωB97M-V, r²SCAN+rVV10, in a triple-zeta basis, in PySCF, 7 runs (5 to 17 atoms): 19 to 156 s each on 8 vCPUs (AMD EPYC, Intel Xeon).", "CCSD(T) of a molecule or a capped cluster in a triple-zeta basis, with MP2 in a quadruple-zeta one, in PySCF, 3 runs (5 to 12 atoms): 14 to 100 s each on 8 vCPUs (AMD EPYC, Intel Xeon).", "CCSD(T) of a molecule or a capped cluster in a triple-zeta basis, with MP2 in a quadruple-zeta one, in PySCF, 4 runs (11 to 17 atoms): 135 to 1,007 s each on 16 vCPUs (AMD EPYC)."]}